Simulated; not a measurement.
{"formula": "MgHgSe2", "space_group": "Cm", "property": "spin–orbit splittings at the band edges", "method": {"name": "r²SCAN with spin–orbit coupling", "program": "dft", "known_error": "In our tests on 11 semiconductors with no atom heavier than tellurium, r²SCAN's split-off energies were typically 5% under the measured ones (in Carrier and Wei, arXiv:cond-mat/0403409), while its gaps are usually too narrow, and its spin splittings have had only one test against measurement (Sakano et al., arXiv:1205.3005)."}, "notes": ["The bands, and so the gap, were made self-consistent with spin–orbit coupling, with no atom moved.", "Coordinates of k are in the reciprocal axes of the conventional cell.", "The remaining notes are on the crystal's structure and ground state.", "Without spin–orbit coupling, a narrow gap in r²SCAN+rVV10 of a compound of Sb, Te, Hg or Tl can be too wide as well as too narrow."], "caution": "The crystal's structure or ground state is in some doubt; see the notes after the results.", "structure": {"cell": {"a": 7.422, "b": 3.966, "c": 7.361, "beta": 113.04}, "sites": [["Mg", "2a", 0, 0, 0], ["Hg", "2a", -0.0147, 0, 0.4928], ["Se", "2a", 0.2511, 0, 0.8348], ["Se", "2a", 0.625, 0, 0.2738]], "relaxed_in": "r²SCAN+rVV10", "starting_structure": "a calculated one from the Alexandria database"}, "values": {"r²SCAN_gap_without_the_coupling_eV": 1.16, "r²SCAN_gap_with_the_coupling_eV": 1.12, "valence_top_at": "near k = (0.2, 0.04, −0.07)", "conduction_bottom_at": "Γ", "valence_spin_splitting_meV": 37, "conduction_spin_splitting_meV": 0, "conduction_spin_splitting_coefficient_α_eV_Å": 0.33}, "ground_state": {"method": "r²SCAN+rVV10", "program": "dft", "energy_above_hull_meV_per_atom": 58, "magnetic_order": "none"}, "notes_on_the_results": {"notes": ["Without the coupling, neither edge is a threefold level that lies clear of the other bands, so no split-off energy is given.", "Spins at the valence edge: the band's two branches lie 37 meV apart. The edge lies 0.184 Å⁻¹ from Γ, where time reversal makes them meet, and 22 meV higher than the band there. Near Γ they part by 2αk, with α of 0.20 eV Å roughly along [0 0 1] and next to nothing across it. But the edge lies in a direction in which they part far less, so it has been moved by something else, and no linear coefficient describes it.", "Spins at the conduction edge: the band's two branches lie within 1 meV of each other. Near Γ they part by 2αk, with a linear coefficient α of 0.33 eV Å along [1 0 3], 0.17 along [0 1 0], and next to nothing at right angles to both. The spins circle round the point at right angles to k, in Rashba's pattern. Their component along any one axis makes up at most 80% of their squared length, with each direction of k weighted by its splitting squared. Rashba's pattern makes up 87% of the spins' squared length, with the same weights.", "The remaining notes are on the crystal's structure and ground state.", "Another structure of this formula, one from Alexandria in space group Pmn2_1, lies 24 meV per atom below the crystal."]}, "run_times": {"this_property": ["r²SCAN single point, 2 runs (4 atoms): 7 s (98 k-points) and 14 s (405 k-points) on 4 vCPUs (AMD EPYC).", "r²SCAN single point with band energies, 4 runs (4 atoms, 98 k-points): from 7 s (bands at 17 k-points) to 14 s (bands at 170 k-points) on 4 vCPUs (AMD EPYC), summing to 37 s.", "r²SCAN+SOC single point with band energies (4 atoms, 98 k-points, with a search for the band edges over many further k-points): 15 s on 16 vCPUs (AMD EPYC).", "Together these used 7.9 vCPU-minutes."]}}